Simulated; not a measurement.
{"formula": "NiWO4", "space_group": "P2/c", "property": "barrier to an ion's migration", "of": {"ion": "Ni", "charge": 2, "mechanism": "vacancy", "path": "the easiest that leads in all three directions"}, "method": {"name": "r²SCAN+U (U = 2.4 eV on Ni and 3 eV on W) in a supercell, on paths from nudged elastic bands in the learned potential PET-OMat", "program": "The DFT code, with UPET 0.3.1 and ASE 3.30 for the paths"}, "notes": ["The barrier is the least energy, above the lowest form of one isolated vacancy, at which the hops that were found join into one network in three directions. The energy to make the vacancy, its binding to other defects, and zero-point motion are left out.", "The potential's own figures and the size corrections come from structures that the learned potential PET-OMat relaxed and DFT didn't. The potential was trained on PBE, and has no notion of charge.", "Each energy has its own size correction, for the strain between the defect and its periodic copies, which the potential finds in a cell of 288 atoms. By a sum over point charges, the charge's interaction with its copies makes the barrier too high by about 6.1 eV divided by the static permittivity, which wasn't calculated.", "The search follows a limited number of forms and hops, and can miss a lower path.", "Fixed settings of the search for hops, unless a run says otherwise: BFGS relaxes the defect's forms to 0.015 eV/Å or for 150 steps, whichever comes first. Each hop is first relaxed halfway along, in up to 5 of the roomiest ways past the atoms in between. Only hops that may bear on a barrier, and a few more, get a band, by one of those ways. Another way gets one only if its middle lies below that band's top, so a lower way can be missed. A band starts with 5 to 9 images between its ends, and has springs of 1 eV/Å² and the improved tangent. FIRE moves it to 0.3 eV/Å or for 25 steps, and then, with its top image climbing and looser limits for the others, to 0.04 eV/Å or for 80 steps. A band that passes a resting place is split there. A top image that hasn't settled is then moved on its own, by BFGS. A hop is given up if its ends relax to other places, if over 0.12 eV/Å is left on its top image, or if an atom jumps over 2.2 Å between images. In a larger cell BFGS relaxes each form and saddle to 0.01 eV/Å or for 110 steps, with a saddle kept from moving along its band. Any band still running 120 minutes into the search is stopped, and so is any relaxation at 180 minutes.", "Fixed settings of DFT's correction of a hop: it takes up to 10 quasi-Newton steps, which start from the potential's force constants and move no atom over 0.2 Å. They end once the next is predicted to change the energy by under 0.02 eV, or 0.06 after the last that is allowed, and that change is added. A saddle whose first forces reach 0.15 eV/Å (rms) is also tested by a step off it, if any step is left.", "The values leave out spin–orbit coupling.", "The remaining notes are on the crystal's structure and ground state.", "In our tests on oxides of divalent Mn or Ni, the gap in r²SCAN with a U was mostly too narrow, by up to 1.8 eV.", "r²SCAN+U can choose the wrong magnetic order, or give one to a crystal that really has none."], "caution": "Some of these results are doubtful; see the notes after them.", "values": {"barrier_in_all_three_directions_eV": 2.66, "hops_calculated_in_DFT": [{"between": "two Ni sites", "length_Å": 4.61, "direction": "along a", "saddle_above_the_lowest_form_eV": 2.59}, {"between": "two Ni sites", "length_Å": 4.59, "direction": "in the bc plane", "saddle_above_the_lowest_form_eV": 2.66}], "neighbours_of_the_moving_ion": {"at_the_limiting_saddle": "2 O at 1.83 Å", "nearest_other_atom_there": "O at 2.18 Å", "nearest_O_there_had_they_not_moved": "1.47 Å", "nearest_O_when_it_is_on_its_lattice_site": "6 at 2.05 to 2.09 Å"}, "size_correction_in_the_barrier_eV": -0.56, "by_the_learned_potential_alone": {"barrier_in_all_three_directions_eV": 2.76, "energies_along_the_limiting_hop_without_size_correction_eV": [0.0, 0.58, 2.05, 2.75, 3.2, 3.33, 3.19, 2.75, 2.05, 0.58, 0.0], "limiting_hop_bows_by_Å": 0.3}}, "structure": {"cell": {"a": 4.611, "b": 5.674, "c": 4.918, "beta": 89.97}, "sites": [["Ni", "2e", 0, 0.158, 0.25], ["W", "2f", 0.5, 0.6799, 0.25], ["O", "4g", 0.2421, 0.1227, 0.5967], ["O", "4g", 0.2809, 0.392, 0.068]], "relaxed_in": "r²SCAN+U (U = 2.4 eV on Ni and 3 eV on W)", "starting_structure": "a measured one from the Crystallography Open Database"}, "ground_state": {"method": "r²SCAN+U", "program": "dft", "energy_above_hull_meV_per_atom": 0, "magnetic_order": "antiferromagnetic"}, "notes_on_the_results": {"notes": ["The supercell has 48 atoms and repeats every 7.5 Å, with the crystal's lattice held. The vacancy is made by removing Ni²⁺, against a uniform background charge, so no polaron goes with it.", "The path also needs 1 other kind of hop, with a lower saddle, which this calculation left to the potential. The search tries no hop longer than 5.0 Å, and the 2.66 eV hop is nearly that long, so it may have missed a lower path.", "The supercell's net moment is 2.0 μB with the vacancy at rest, and 2.0 at the saddle, where the moving Ni has 1.6. Each was started from one pattern of spins, and other states of the spins or orbitals, which weren't searched, could shift the barrier. Hops that differ only in the spins of their two sites count as one, so another of them may be lower.", "On the potential's vacancy and saddle, r²SCAN+U found forces of 0.22 eV/Å (rms). Relaxing them in r²SCAN+U moved atoms by up to 0.07 Å. That took 1 step for the vacancy and 1 step for the saddle.", "Of 4 candidate hops, the potential has a finished band for each. With no correction for the cell's size, it has the limiting hop's top at 3.33 eV. The lowest hops that this calculation left to the potential are one of 3.04 Å in the bc plane, with its top at 2.06 eV; one of 4.92 Å along c, at 3.31 eV.", "The easiest path, which crosses the crystal along c, takes 1.91 eV, by a calculation that rests partly on structures which only the potential relaxed.", "For such a defect a potential can be much farther from DFT than for a simple ion in a salt. To the potential this lattice is squeezed, with a mean pressure of 7.5 GPa, which can shift its own values. PET-OMat learned the oxides and fluorides of Ni and W with a Hubbard U. PET-OMat takes no spins as input, and learned mostly from parallel ones.", "In the supercell the potential has 2.06 eV for the saddle that limits its own easiest path, and on the same structures, with no atom moved, a second potential, MACE-MPA-0, has 2.17 eV."]}, "run_times": {"this_property": ["The learned potential PET-OMat, relaxations and nudged elastic bands for a vacancy's hops, then single points of the smaller cell in MACE-MPA-0 (47 atoms, at least 4 paths, minima and saddles relaxed again with 287 atoms): 4.9 min on 16 vCPUs (AMD EPYC).", "The learned potential PET-OMat, finite-difference Hessian to precondition DFT's steps, 3 runs (47 atoms): 33 to 43 s each on 4 vCPUs (AMD EPYC), summing to 1.8 min.", "r²SCAN+U single point, 12 runs (47 atoms, 1 k-point, spin-polarised, charged cell): 15 to 45 s each on 4 vCPUs (AMD EPYC), summing to 6.1 min.", "Together these used 1.8 vCPU-hours."]}}